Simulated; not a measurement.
{"formula": "MgGa6Sn", "space_group": "Amm2", "property": "optical response and colour of a metal", "method": {"name": "r²SCAN", "program": "dft", "known_error": "In our tests on 21 metals, its reflectance near 633 nm missed the measured one by 4 percentage points in the median, but by 19 to 28 in copper, TiN and AuAl₂, and in an earlier test by 38 in VN."}, "notes": ["The spectrum is that of independent particles, without local fields or spin–orbit coupling. The free electrons' damping isn't calculated, but taken as 0.1 eV. The transitions between bands are smeared by 0.1 eV, and their lifetimes, which would smooth peaks and dips, are left out.", "A reflectance is a flat surface's at normal incidence, and the colour is that of its mirror reflection in daylight. They and ε are means over polarisations. The film is free-standing and has that mean ε, and the sunlight is AM1.5G. The sphere is far smaller than the wavelength, and a value for a range is a mean over photon energy.", "The lowest plasmon is taken as the first energy at which ε₁ rises through zero with an ε₂ under 2, or under 5 if that zero is sharp. The strongest peak of energy loss can lie far higher. Over 8 eV ε₁ often grazes zero, so the plasmon can be many eV wide, and another zero could have counted. Its energy hasn't been tested against measurement.", "The remaining notes are on the crystal's structure and ground state.", "r²SCAN puts grey tin, the reference for Sn, about 0.1 eV per atom too far below white tin, the metal (against the real difference in Mehl et al., arXiv:2010.07168). So a metal's formation energy can be about 0.1 eV too high for each Sn atom, as our fit to measured intermetallics also finds, with a wide scatter. That changes its energy above the hull only where elemental Sn is a competing phase."], "caution": "The crystal's structure or ground state is in some doubt; see the notes after the results.", "values": {"unscreened_plasma_energy_of_free_electrons_eV": 8.52, "least_unscreened_plasma_energy_over_polarisations_eV": 7.6, "polarisation_of_plasmon_and_onset": "along b", "lowest_plasmon_eV": 13.5, "interband_onset_eV": null, "reflectance_percent": {"450 nm": 89, "550 nm": 89, "633 nm": 88, "650 nm": 88}, "permittivity_at_633_nm": {"ε1": -49, "ε2": 25}, "interband_ε2": {"0.5 eV": 245, "0.75 eV": 157, "1 eV": 81, "1.25 eV": 57, "1.5 eV": 46, "2 eV": 23, "3 eV": 7.1, "5 eV": 1.7}, "plasmonic_quality_−ε1/ε2_at_633_nm": 1.9, "colour_CIELAB": {"L*": 95, "a*": 0, "b*": 0, "C*": 0}, "sunlight_absorbed_by_an_opaque_piece_percent": 11, "daylight_through_a_10_nm_film_percent": 10, "width_of_hyperbolic_range_eV": 0.0, "absorption_of_a_small_sphere_in_water_um2_per_um3": {"400 to 700 nm": 3.4, "700 to 1350 nm": 0.96}, "mean_interband_ε2_from_800_to_2500_nm": 106}, "structure": {"cell": {"a": 3.859, "b": 9.32, "c": 8.623}, "sites": [["Mg", "2a", 0, 0, 0], ["Ga", "2a", 0, 0, 0.4697], ["Ga", "2b", 0.5, 0, 0.2481], ["Ga", "4d", 0, 0.2377, 0.2905], ["Ga", "4e", 0.5, 0.2598, 0.538], ["Sn", "2b", 0.5, 0, 0.7233]], "relaxed_in": "r²SCAN", "starting_structure": "a calculated one from the Alexandria database"}, "ground_state": {"method": "r²SCAN", "program": "dft", "energy_above_hull_meV_per_atom": 148, "magnetic_order": "none"}, "notes_on_the_results": {"notes": ["The free electrons' plasma energy is 8.52 eV (8.9 along a, 9.0 along b and 7.6 along c). The plasmon is given for light polarised along b, where the crystal conducts best. With the transitions between bands, the lowest plasmon lies at 13.50 eV, where that polarisation's ε₁ rises through zero and ε₂, with the free electrons' part, is 0.07.", "For light polarised along b, the ε₂ of the transitions between bands is already over 1 at 0.3 eV, the lowest energy that is looked at, so no onset is given. A clear window, in which it stays under 1 just above the plasmon, is looked for only where the plasmon lies under 5 eV.", "At 633 nm, depending on the polarisation, it reflects 85% along a, 91% along b and 88% along c, a contrast of 6 points.", "The absorption of a small sphere of it in water has no strong, clear peak between 0.5 and 5 eV, but rises to 40 μm² per μm³ by 5 eV. The sphere's plasmon needs ε₁ near −3.5 and a small ε₂.", "The remaining notes are on the crystal's structure and ground state.", "The crystal's relaxation moved far from the starting structure."]}, "run_times": {"this_property": ["r²SCAN single point with independent-particle optics (8 atoms, 400 k-points, 200-point k-mesh for the optics, 100 bands, k·p interpolation between the k-points): 91 s on 4 vCPUs (AMD EPYC)."]}}